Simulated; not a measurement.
{"material": "amorphous Ca₀.₆Si₀.₄O₁.₄ on Si", "family": "amorphous insulators on silicon, germanium and other cubic channels", "design": {"channel": "Si", "host": "Ca", "guest": "Si", "share": 0.4, "nitrogen": 0}, "what": "one cell of amorphous Ca₀.₆Si₀.₄O₁.₄", "formula": "Ca28O66Si19", "method": "Quenched from the melt with the learned potential PET-MAD, which also gave the vibrations, and relaxed with its cell in r²SCAN (our DFT code). The gap with vibrations is from one snapshot, so its difference from the gap at rest is noisy. A gap is at Γ. It passes over one filled level for every 20 anions, and up to as many empty ones that are spread over fewer than ten atoms. The optical permittivity is from r²SCAN in VASP.", "check_against_measurements": {"summary": "This method failed its check, against internal photoemission from one group on 12 channels and photoemission from seven groups on silicon. Between channels, a change in the insulator's conduction edge over the channel's valence edge was 0.68 eV off (root mean square), where 0.5 was allowed and predicting no change gives 0.70. A change of insulator was 0.69 eV off for electrons, against 0.64, and 0.87 for holes, against 0.92. Without silica, both were about twice as far off as predicting no change. Against internal photoemission, the conduction edges of insulators other than silica lay 0.5 eV too low on silicon, on average, and 0.5 eV too high on germanium. Barriers for holes were 0.7 eV too high on average, and Al₂O₃'s and HfO₂'s on silicon 0.9 to 2.3 eV too high. Nine of the alloy channels weren't compared, SiGe among them. The channel's gap, which the barrier for electrons subtracts, is unchecked, as are the density, the permittivity and the bonds.", "properties": {}}, "caveats": ["By our own rule, a cell is partly crystallised if its cations' strongest Bragg peak is over half a perfect crystal's. Glassy ones have 0.15 to 0.4 of it, and some lie between.", "The hybrid's gaps of these glasses can miss those of real films by about 2 eV either way. Silica's is 9.9 eV against a measured 8.9 (Afanas'ev and Stesmans, 2000)."], "quench_ps": 14.1, "partly_crystallised": false, "density_g_cm3": 2.686, "optical_permittivity_zz": 2.656, "gap_ev": {"r2scan": 3.579, "hse06": 4.55, "dielectric_dependent_pbe0": 6.37, "dielectric_dependent_pbe0_with_vibrations": 5.907}, "cations": {"Ca": {"anions_around": 5.786, "median_bond_angstrom": 2.359}, "Si": {"anions_around": 4.0, "median_bond_angstrom": 1.631}}, "largest_force_left_ev_angstrom": 0.054, "structure_from_learned_potential": {"lattice_angstrom": [[11.931, 0.0, 0.0], [0.0, 11.931, 0.0], [0.0, 0.0, 11.931]], "sites_fractional": [["Ca", 0.6637, 0.1792, 0.7716], ["O", 0.1045, 0.0237, 0.0345], ["O", 0.7341, 0.7889, 0.8045], ["O", 0.3412, 0.2673, 0.8553], ["O", 0.3715, 0.2144, 0.1143], ["Ca", 0.2288, 0.2624, 0.228], ["Ca", 0.7751, 0.3084, 0.0388], ["O", 0.8521, 0.5093, 0.314], ["O", 0.764, 0.198, 0.4749], ["O", 0.734, 0.7787, 0.5863], ["O", 0.4982, 0.7231, 0.1531], ["Ca", 0.1529, 0.1267, 0.4701], ["Si", 0.9035, 0.2695, 0.7991], ["O", 0.7131, 0.9695, 0.3858], ["O", 0.1416, 0.3331, 0.0318], ["O", 0.9529, 0.1737, 0.88], ["Si", 0.9408, 0.7859, 0.2813], ["Si", 0.0849, 0.7964, 0.8914], ["O", 0.2629, 0.0438, 0.5999], ["Ca", 0.8794, 0.9418, 0.4832], ["O", 0.6119, 0.316, 0.6609], ["O", 0.336, 0.7176, 0.8297], ["Ca", 0.1293, 0.9894, 0.2357], ["Ca", 0.7531, 0.1452, 0.2862], ["Si", 0.8993, 0.5848, 0.4195], ["Si", 0.266, 0.3637, 0.5159], ["O", 0.5749, 0.4486, 0.4538], ["O", 0.7071, 0.7394, 0.0162], ["O", 0.2854, 0.6665, 0.1967], ["O", 0.2667, 0.5056, 0.8765], ["O", 0.8498, 0.2089, 0.6822], ["Ca", 0.5799, 0.2598, 0.4781], ["Si", 0.6909, 0.0578, 0.0357], ["O", 0.7339, 0.3307, 0.2386], ["O", 0.2024, 0.335, 0.6346], ["O", 0.9307, 0.3354, 0.5217], ["Ca", 0.5045, 0.7288, 0.7354], ["Ca", 0.8807, 0.6687, 0.0612], ["Si", 0.5847, 0.0115, 0.4028], ["Si", 0.7532, 0.4623, 0.2293], ["O", 0.0395, 0.7131, 0.2214], ["O", 0.4475, 0.8825, 0.6449], ["O", 0.4328, 0.5218, 0.1078], ["Ca", 0.4279, 0.1315, 0.9463], ["Ca", 0.3956, 0.8097, 0.0084], ["O", 0.5422, 0.0487, 0.5314], ["O", 0.8289, 0.7846, 0.2068], ["Ca", 0.6464, 0.8381, 0.2301], ["Ca", 0.0017, 0.1711, 0.0754], ["Ca", 0.0553, 0.4527, 0.6095], ["Si", 0.7541, 0.8633, 0.6927], ["O", 0.0213, 0.5372, 0.4439], ["Ca", 0.9385, 0.9794, 0.8545], ["O", 0.8002, 0.1176, 0.0948], ["O", 0.656, 0.959, 0.6916], ["Si", 0.8803, 0.2102, 0.5431], ["Ca", 0.4944, 0.4541, 0.6277], ["Ca", 0.3396, 0.9144, 0.4656], ["O", 0.1854, 0.8246, 0.9881], ["Ca", 0.0011, 0.3452, 0.3327], ["O", 0.0678, 0.1712, 0.2551], ["O", 0.4453, 0.5902, 0.3276], ["O", 0.4911, 0.085, 0.7444], ["O", 0.6273, 0.6609, 0.442], ["O", 0.7368, 0.9572, 0.9454], ["O", 0.7664, 0.4992, 0.0984], ["O", 0.1236, 0.4493, 0.2154], ["O", 0.6076, 0.9964, 0.1233], ["O", 0.2681, 0.0417, 0.3449], ["O", 0.25, 0.7242, 0.4888], ["O", 0.9444, 0.3424, 0.1314], ["O", 0.8699, 0.9252, 0.6807], ["O", 0.9886, 0.3678, 0.7628], ["O", 0.2034, 0.6033, 0.6799], ["O", 0.5002, 0.9189, 0.3527], ["Ca", 0.3483, 0.1942, 0.6809], ["O", 0.5689, 0.1299, 0.3365], ["Si", 0.2197, 0.9617, 0.0083], ["Si", 0.5268, 0.9904, 0.6561], ["Si", 0.0541, 0.4177, 0.0988], ["O", 0.8148, 0.5719, 0.5299], ["O", 0.3919, 0.3173, 0.5322], ["Si", 0.241, 0.621, 0.8138], ["Si", 0.4122, 0.6241, 0.1968], ["O", 0.3017, 0.9488, 0.1157], ["O", 0.1948, 0.3112, 0.4141], ["O", 0.6298, 0.1554, 0.9616], ["O", 0.9829, 0.9062, 0.327], ["O", 0.5444, 0.8335, 0.9002], ["O", 0.0169, 0.5297, 0.0346], ["O", 0.1209, 0.667, 0.866], ["Ca", 0.1693, 0.6091, 0.3406], ["Ca", 0.4209, 0.0599, 0.2217], ["O", 0.9023, 0.7191, 0.4001], ["O", 0.965, 0.1099, 0.5115], ["Si", 0.5676, 0.5547, 0.3755], ["O", 0.7879, 0.3261, 0.8465], ["Ca", 0.27, 0.9183, 0.7341], ["O", 0.2995, 0.9936, 0.904], ["Ca", 0.1475, 0.6512, 0.077], ["Ca", 0.6065, 0.5912, 0.0667], ["Si", 0.2861, 0.6226, 0.5681], ["Ca", 0.168, 0.3409, 0.8369], ["O", 0.6442, 0.5857, 0.6608], ["O", 0.095, 0.8858, 0.7934], ["O", 0.2598, 0.5029, 0.4974], ["O", 0.6422, 0.5401, 0.2603], ["Ca", 0.3439, 0.3764, 0.013], ["Si", 0.7011, 0.6492, 0.5567], ["O", 0.4113, 0.6205, 0.6142], ["Si", 0.6773, 0.8319, 0.924], ["Ca", 0.7628, 0.4155, 0.6635], ["O", 0.9659, 0.8011, 0.9513]]}, "structure_after_r2scan": {"lattice_angstrom": [[12.131, -0.197, -0.127], [-0.197, 11.693, -0.05], [-0.127, -0.05, 11.825]], "sites_fractional": [["Ca", 0.6675, 0.1798, 0.7724], ["O", 0.137, 0.0467, 0.0343], ["O", 0.761, 0.7902, 0.8191], ["O", 0.3488, 0.2799, 0.8565], ["O", 0.3789, 0.2225, 0.1173], ["Ca", 0.2357, 0.2344, 0.2345], ["Ca", 0.7803, 0.3157, 0.0422], ["O", 0.8492, 0.5275, 0.3076], ["O", 0.7568, 0.2005, 0.4739], ["O", 0.7595, 0.7741, 0.5918], ["O", 0.5058, 0.7344, 0.155], ["Ca", 0.126, 0.0939, 0.445], ["Si", 0.9066, 0.2733, 0.8], ["O", 0.7085, 0.9651, 0.3849], ["O", 0.1388, 0.3355, 0.0329], ["O", 0.9567, 0.1728, 0.8758], ["Si", 0.9595, 0.7986, 0.305], ["Si", 0.0812, 0.8042, 0.8898], ["O", 0.2436, 0.0259, 0.5731], ["Ca", 0.8663, 0.9407, 0.4921], ["O", 0.6199, 0.3179, 0.6644], ["O", 0.3304, 0.7205, 0.8255], ["Ca", 0.1206, 0.975, 0.2138], ["Ca", 0.7434, 0.1468, 0.2841], ["Si", 0.9033, 0.5857, 0.423], ["Si", 0.2611, 0.3425, 0.5238], ["O", 0.5612, 0.4475, 0.4552], ["O", 0.7255, 0.7515, 0.0401], ["O", 0.293, 0.6815, 0.1898], ["O", 0.2547, 0.509, 0.8851], ["O", 0.8464, 0.2176, 0.6814], ["Ca", 0.575, 0.2564, 0.4839], ["Si", 0.6934, 0.0637, 0.0371], ["O", 0.7335, 0.3349, 0.2385], ["O", 0.1965, 0.3202, 0.6418], ["O", 0.9285, 0.3392, 0.5175], ["Ca", 0.4934, 0.73, 0.7279], ["Ca", 0.8882, 0.6723, 0.0871], ["Si", 0.5829, 0.0045, 0.4049], ["Si", 0.7468, 0.4701, 0.2303], ["O", 0.056, 0.7345, 0.2361], ["O", 0.4165, 0.8827, 0.6364], ["O", 0.4339, 0.5339, 0.103], ["Ca", 0.4343, 0.1441, 0.9469], ["Ca", 0.4006, 0.8001, 0.9998], ["O", 0.5562, 0.0365, 0.539], ["O", 0.8506, 0.8058, 0.2268], ["Ca", 0.662, 0.8384, 0.2305], ["Ca", 0.0057, 0.1742, 0.0714], ["Ca", 0.0605, 0.4481, 0.6083], ["Si", 0.7434, 0.8586, 0.7007], ["O", 0.0224, 0.5353, 0.4412], ["Ca", 0.9212, 0.9801, 0.8544], ["O", 0.8077, 0.1216, 0.0908], ["O", 0.6152, 0.8941, 0.6994], ["Si", 0.8729, 0.2142, 0.5419], ["Ca", 0.4931, 0.4422, 0.6375], ["Ca", 0.33, 0.9053, 0.4463], ["O", 0.1968, 0.8482, 0.9641], ["Ca", 0.0091, 0.3337, 0.3345], ["O", 0.0632, 0.1564, 0.2534], ["O", 0.4443, 0.5963, 0.3271], ["O", 0.4972, 0.0786, 0.7446], ["O", 0.6294, 0.6635, 0.4463], ["O", 0.7244, 0.9608, 0.9426], ["O", 0.76, 0.5076, 0.0985], ["O", 0.1337, 0.4423, 0.2263], ["O", 0.6202, 0.0049, 0.1341], ["O", 0.2679, 0.033, 0.3082], ["O", 0.2515, 0.7128, 0.4902], ["O", 0.9501, 0.3443, 0.1367], ["O", 0.8259, 0.9648, 0.6881], ["O", 0.9919, 0.3748, 0.766], ["O", 0.1986, 0.5981, 0.6797], ["O", 0.4956, 0.9119, 0.3524], ["Ca", 0.3258, 0.1677, 0.6946], ["O", 0.5652, 0.1262, 0.342], ["Si", 0.2361, 0.9892, 0.9696], ["Si", 0.5144, 0.9767, 0.6561], ["Si", 0.0616, 0.4206, 0.1075], ["O", 0.8147, 0.567, 0.5281], ["O", 0.3855, 0.3009, 0.5452], ["Si", 0.2336, 0.6217, 0.8156], ["Si", 0.4168, 0.6354, 0.1956], ["O", 0.3536, 0.9792, 0.0396], ["O", 0.1914, 0.2851, 0.4195], ["O", 0.632, 0.1625, 0.9655], ["O", 0.007, 0.9179, 0.3604], ["O", 0.5602, 0.7837, 0.9075], ["O", 0.0257, 0.54, 0.0538], ["O", 0.1177, 0.674, 0.8634], ["Ca", 0.1752, 0.6023, 0.3386], ["Ca", 0.4319, 0.0569, 0.2088], ["O", 0.9168, 0.7242, 0.4167], ["O", 0.9526, 0.1117, 0.5118], ["Si", 0.563, 0.5561, 0.3774], ["O", 0.7961, 0.3281, 0.8519], ["Ca", 0.2363, 0.8995, 0.7041], ["O", 0.2665, 0.0344, 0.8453], ["Ca", 0.1469, 0.6762, 0.0765], ["Ca", 0.6041, 0.6024, 0.0565], ["Si", 0.2834, 0.6084, 0.5699], ["Ca", 0.1691, 0.3345, 0.839], ["O", 0.6476, 0.5874, 0.6635], ["O", 0.0633, 0.8829, 0.7827], ["O", 0.2524, 0.4857, 0.5002], ["O", 0.6366, 0.5418, 0.2627], ["Ca", 0.3373, 0.3841, 0.0214], ["Si", 0.7072, 0.6466, 0.5586], ["O", 0.4061, 0.6046, 0.6187], ["Si", 0.6881, 0.8223, 0.9321], ["Ca", 0.7691, 0.4206, 0.669], ["O", 0.9834, 0.8043, 0.9775]]}, "run_times": ["r²SCAN and HSE06 on the channel's crystal in our DFT code (8 atoms): 26 s on 16 vCPUs (Intel Xeon).", "melt, quench and vibrations of the glass with PET-MAD, 6 runs (113 atoms): 1,828 to 2,548 s each on 4 vCPUs (AMD EPYC).", "r²SCAN relaxation of the glass in our DFT code, 6 runs (113 atoms): 233 to 663 s each on 16 vCPUs (AMD EPYC, Intel Xeon).", "levels of the glass in our DFT code, once with HSE06 and twice with dielectric-dependent PBE0, 6 runs (113 atoms): 206 to 513 s each on 16 vCPUs (AMD EPYC, Intel Xeon).", "melt and quench of the insulator on the channel with PET-MAD, 10 runs (229 atoms): 479 to 1,027 s each on 16 vCPUs (Intel Xeon).", "r²SCAN relaxation of the stack in our DFT code, 10 runs (229 atoms): 150 to 307 s each on 16 vCPUs (AMD EPYC, Intel Xeon)."]}